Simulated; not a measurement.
{"formula": "Ce2O3", "space_group": "P-3m1", "property": "relaxed structure and ground state", "method": {"name": "AM05", "program": "VASP 6.6.1", "in_general": "The crystal is relaxed with density functional theory in VASP, a plane-wave PAW code, using AM05, a GGA functional, with spin. DFT starts from a learned potential's guess (PET-MAD or PET-OMat) where that lies near the starting structure, and from the starting structure too where the guess goes far. A few collinear magnetic orders are tried wherever a moment survives, and the relaxation keeps the starting symmetry unless such an order lowers it. All this is at 0 K, for perfectly ordered crystals, without zero-point energy, spin–orbit coupling, a Hubbard U or long-range dispersion forces. VASP gives the energies, forces and stresses, and our own optimiser moves the atoms and the cell, with the stress corrected for the finite cutoff.", "caveats": ["The ground state's runs didn't search the filling of the open d or f shell, so a state of lower energy, perhaps with a gap, may have been missed.", "A structure of 1926 has it in P321. This is the accepted one, in P-3m1."]}, "notes": ["Ce's 4f electrons are in the valence. Functionals often place such levels poorly, and we haven't tested AM05 on them."], "values": {"volume_Å3_per_atom": 14.85, "density_g_per_cm3": 7.34, "band_gap_eV": 0.0, "magnetic_order": "ferromagnetic", "net_spin_moment_μB_per_formula_unit": 2.0, "largest_atomic_spin_moment_μB": 0.79}, "structure": {"cell": {"a": 3.792, "c": 5.965}, "sites": [["Ce", "2d", "1/3", "2/3", 0.2448], ["O", "1a", 0, 0, 0], ["O", "2d", "1/3", "2/3", 0.6416]], "relaxed_in": "AM05", "starting_structure": "a calculated one from the Materials Project", "before_relaxation": {"space_group": "P-3m1", "cell": {"a": 3.871, "c": 5.896}, "sites": [["Ce", "2d", "1/3", "2/3", 0.2387], ["O", "1a", 0, 0, 0], ["O", "2d", "1/3", "2/3", 0.6489]]}}, "notes_on_the_results": {"notes": ["Relaxed Ce₂O₃: space group P-3m1, 5 atoms in the primitive cell, 14.85 Å³ per atom, 7.34 g/cm³", "Neighbours: Ce has 7 O (3 at 2.29, 1 at 2.37 and 3 at 2.63 Å). O1 has 6 Ce at 2.63 Å. O2 has 4 Ce (3 at 2.29 and 1 at 2.37 Å). The shortest Ce–Ce distance is 3.65 Å.", "Elemental O couldn't be calculated in AM05, so there is no formation energy.", "Magnetism: ferromagnetic, with a net moment of 2.00 μB per formula unit (μ₀M = 0.314 T). The pairs that O bridges at over 140° are Ce–O–Ce at 5.26 Å (180°). The moments within atomic spheres, whose radii are about 0.4 of each atom's shortest bond and so grow with it, are Ce 0.79, O1 −0.04 μB.", "This is the lowest state found from 13 collinear starts. On the structure relaxed from parallel spins, rougher runs with fewer k-points give the states these energies in meV per Ce, by the share of Ce–Ce pairs that are opposed: parallel, 0; none at 3.65 Å, all at 3.75 Å and none at 5.26 Å, +28; all at 3.65 Å, none at 3.75 Å and all at 5.26 Å (0.6 μB on Ce), +45; 2/3 at 3.65 Å, 1/3 at 3.75 Å and none at 5.26 Å (0.5 μB on Ce), +56. With each relaxed and with the full k-points, the best other state lies 25 meV per Ce higher. The list leaves out further states, from +56 up.", "Band gap (AM05): none, so it is a metal. The density of states at the Fermi level, averaged over about 0.1 eV, is 1.89 per eV per atom. Its spin polarisation is 100%, in favour of the majority spin. It is a half-metal: the minority spin has a gap of 3.70 eV, with the Fermi level 3.54 eV above the gap's lower edge."]}, "run_times": {"this_calculation": ["VASP, AM05 single point, 19 runs: from 20 s (5 atoms, 240 k-points, light settings) to 1.7 min (10 atoms, 144 k-points, spin-polarised, light settings) on 16 vCPUs, summing to 15 min.", "The learned potential PET-OMat, finite-difference Hessian to precondition DFT's relaxation, 2 runs: 11 s (5 atoms) and 15 s (10 atoms) on 4 vCPUs (Intel Xeon).", "VASP, AM05 relaxation, 2 runs (spin-polarised, 4 steps): 2.0 min (5 atoms, 288 k-points) and 4.3 min (10 atoms, 144 k-points) on 16 vCPUs.", "VASP, AM05 single point with band energies (5 atoms, 864 k-points, bands at 243 k-points, spin-polarised): 2.0 min on 16 vCPUs (Intel Xeon).", "Together these used 6.2 vCPU-hours."]}}